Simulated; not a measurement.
{"formula": "DyPSe3S", "space_group": "P-1", "property": "point defect", "of": {"defect": "Pm on Dy's site"}, "method": {"name": "r²SCAN+rVV10 supercell at one k-point, searched from several starting structures in PBEsol, corrected for its size, and set against HSE06's band edges, with the 4f electrons of Pm held in the core, as many as Pm³⁺ has", "program": "VASP 6.6.1, with our DFT code for the band edges and the permittivity, and pydefect 0.10.1 for the correction", "known_error": "This sort of defect wasn't checked systematically, but donors' levels deeper than 0.1 eV were 0.4 eV from measured ones on average, and anion vacancies' 0.6 eV; any level at which the 4f shell of Pm gains or loses an electron is missing, and so is any charge that needs one; formation energies were 0.5 eV off for Schottky and Frenkel pairs, nearly all in halides, and a like calculation of neutral oxygen vacancies was 0.8 eV off."}, "notes": ["Charges from +2 to −2 were calculated, in a supercell of 48 atoms whose images lie 11.0 Å apart. There, at one mean-value k-point, away from Γ, VASP relaxed 17 defect structures with PBEsol, and then, with r²SCAN+rVV10, the best at each charge that the defect held. A relaxation stops, often at its first step in the second functional, once it is predicted to gain under 4 meV more in the first or 8 meV in the second, and that gain is counted. One that runs out of steps may have up to 50 meV left. The size correction (after Kumagai and Oba) uses a static permittivity of 5.5 to 10.9 by axis.", "The 4f electrons of Pm are held in the core, so any band edge, level or trapping that they would bring is left out.", "The remaining notes are on the crystal's structure and ground state.", "Dy is calculated as trivalent, with its 4f electrons held in the core, so their moment and levels are left out. Its PAW file is pslibrary's, regenerated with an added f projector that was set by agreement with VASP.", "The gap in r²SCAN+rVV10 is typically 20 to 30% too narrow, by our tests."], "caution": "Some of these results are doubtful; see the notes after them.", "structure": {"cell": {"a": 6.641, "b": 6.8, "c": 7.163, "alpha": 84.93, "beta": 88.43, "gamma": 80.18}, "sites": [["Dy", "2i", 0.2116, 0.1968, 0.0656], ["P", "2i", 0.3076, 0.7705, 0.7989], ["Se", "2i", 0.0737, 0.0423, 0.7344], ["Se", "2i", 0.1222, 0.5321, 0.7683], ["Se", "2i", 0.4267, 0.2612, 0.3841], ["S", "2i", 0.3951, 0.7777, 0.073]], "relaxed_in": "r²SCAN+rVV10", "starting_structure": "a calculated one from the Open Quantum Materials Database"}, "values": {"host_band_gap_eV": 2.12, "stable_charges": [0], "transition_levels": [], "formation_energy_with_fermi_level_at_valence_band_top_eV": {"0": -0.04, "-1": 2.38, "-2": 5.08}, "formation_energy_with_fermi_level_in_mid_gap_eV": -0.04, "growth_for_these_energies": {"favours_the_defect": "most", "chemical_potentials_from_elements_at_0_K_eV": {"Pm": -5.73, "Dy": -5.74}, "in_equilibrium_with": ["the phases into which the crystal would decompose, in its place", "solid DyPSe₄ from OQMD", "solid P₂Se₇ (structure by analogy)", "solid P₂Se₃ (structure by analogy)", "solid PmSe₂ from the Materials Project"]}}, "ground_state": {"method": "r²SCAN+rVV10", "program": "our DFT code", "energy_above_hull_meV_per_atom": 12, "magnetic_order_without_4f_moments": "none"}, "notes_on_the_results": {"notes": ["Aligned by the mean electrostatic potential, HSE06's valence-band top lies 0.29 eV below r²SCAN+rVV10's, and its conduction-band bottom 0.27 eV above r²SCAN+rVV10's, whose gap is 1.57 eV with the supercell's settings. The 4f electrons of Dy are held in the core, so any band edge, level or trapping that they would bring is left out. Unless it is said below, a deep level stays put while those edges move, so its depth changes by that edge's shift.", "No negative state was found to be stable in the gap (though the crossing (0/−1) lies only 0.30 eV inside the conduction band).", "At a charge of 0, it has 2 S at 2.86 to 2.97 Å, 5 Se at 2.90 to 3.01 Å and 1 P at 3.46 Å, where Dy had 2 S at 2.80 to 2.90 Å, 5 Se at 2.83 to 2.97 Å and 1 P at 3.41 Å. At a charge of +1 the defect has the localised hole. It is shared by two Se, which close from 3.72 to 3.13 Å and hold 36% of its orbital each.", "These energies put the crystal 12 meV per atom above its competing phases of other formulas, which is within the functional's error, so it is taken as level with them, which narrows the chemical potentials' range or fixes them.", "The following capture's numbers are only for information, and aren't settled, since the energy of one of its two charges isn't. At a charge of +1 the defect can capture an electron from the conduction-band bottom, which frees 1.83 eV. The atoms then move, by 4.9 amu^½ Å in mass-weighted distance, and give 0.55 eV to phonons, so the emission peaks at 1.28 eV. Of that relaxation, 0.08 eV is the correction for the cell's size, mostly for the ions' polarisation beyond it. The motion and its forces are only those within the cell. By the forces that set off that motion, the phonons' mean energy is 32 meV, and so the Huang–Rhys factor is 17. That makes the band 0.31 eV wide at half its height in the cold, and 0.42 eV at 300 K. The two states' parabolas cross 0.74 eV up, which is the classical barrier to capture without light. Any error in HSE06's gap passes into these energies.", "A hole traps itself beside it by 0.29 eV, and in the perfect crystal by 0.25 eV, so the defect hardly binds it, and the energy and levels at a charge of +1 aren't counted.", "These numbers aren't settled, and are only for information. With the Fermi level at the valence-band top, the formation energy came out at 1.20 eV at a charge of +2 and −0.34 eV at +1. A localised carrier's energy is from an orbital of the distorted cell without it, and moves with its band edge from r²SCAN to HSE06. Counted from the valence-band top, the runs put the level (+1/0) at 0.29 eV.", "When neutral it costs about nothing, so it mixes freely with the host.", "At a charge of −1 and −2, where it isn't stable, the last carriers may be the band's own, which only so small a cell holds near the defect. An electron that might trap itself beside it wasn't sought. Only the nearest neighbours are listed, so longer bonds may be left out."]}, "run_times": {"this_property": ["Our DFT code, r²SCAN single point (12 atoms, 36 k-points): 14 s on 4 vCPUs (Intel Xeon).", "Our DFT code, r²SCAN single point (12 atoms, 140 k-points): 19 s on 16 vCPUs (Intel Xeon).", "Our DFT code, r²SCAN single point with band energies, 2 runs (12 atoms, 36 k-points): 10 s (bands at 66 k-points) and 12 s (bands at 126 k-points) on 16 vCPUs (AMD EPYC).", "Our DFT code, r²SCAN single point with band energies, 2 runs (12 atoms): 24 s (36 k-points, bands at 15 k-points) and 33 s (60 k-points, bands at 4 k-points) on 4 vCPUs (Intel Xeon).", "Our DFT code, HSE06 single point with band energies (12 atoms, 36 k-points, bands at 5 k-points): 3.9 min on 16 vCPUs (AMD EPYC).", "Our DFT code, r²SCAN DFPT Γ-point phonons, permittivity and Born charges with their ground state (12 atoms, 48 k-points, 576-point k-mesh for the field's response in a reduced basis): 11 min on 16 vCPUs (AMD EPYC).", "pydefect, finite-size charge corrections, 22 runs: 2 to 7 s each on 4 vCPUs, summing to 89 s.", "Its runs, timed or not, include those on the perfect crystal, and any on an element, but not those behind its hull of competing phases."]}}